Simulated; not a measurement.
{"formula": "ScMn3B2", "space_group": "P6/mmm", "property": "plasma frequency and Fermi velocity", "method": {"name": "r²SCAN", "program": "The DFT code and BoltzTraP2 26.3.1", "known_error": "In our tests on 28 metals, its plasma frequencies missed the measured ones by 13% in the median and were mostly too high, most of all in the magnets Fe and FeSn, at 1.7 and 2.6 times the measured."}, "notes": ["BoltzTraP2 interpolated the bands from 592 irreducible k-points. The sums over the Fermi surface are at 300 K, without spin–orbit coupling. The plasma frequency is Drude's, unscreened. All electrons are taken to have one mean free path λ, which isn't calculated. Correlations that make electrons heavier are left out.", "These are the figures of the magnetic order that is given, and can change much with that order.", "The remaining notes are on the crystal's structure and ground state.", "r²SCAN can give a metal moments that are too large, or that the real one lacks, and can choose the wrong order."], "structure": {"cell": {"a": 5.129, "c": 3.004}, "sites": [["Sc", "1a", 0, 0, 0], ["Mn", "3g", 0.5, 0, 0.5], ["B", "2c", "1/3", "2/3", 0]], "relaxed_in": "r²SCAN", "starting_structure": "a calculated one from the Alexandria database"}, "values": {"plasma_frequency_eV": 3.77, "rms_fermi_velocity_1e5_m_per_s": 3.71, "resistivity_times_mean_free_path_1e-16_ohm_m2": 14.1, "lowest_plasma_frequency_eV": 2.77, "highest_plasma_frequency_eV": 5.24, "resistivity_times_mean_free_path_along_best_axis_1e-16_ohm_m2": 8.19, "resistivity_times_mean_free_path_along_worst_axis_1e-16_ohm_m2": 22.0, "spin_polarisation_of_current_percent": 44}, "ground_state": {"method": "r²SCAN", "program": "dft", "energy_above_hull_meV_per_atom": 92, "magnetic_order": "ferromagnetic"}, "notes_on_the_results": {"notes": ["The plasma frequency is 2.77 eV in the ab plane and 5.24 along c, with a root mean square of 3.77.", "The resistivity times λ is 22.0 × 10⁻¹⁶ Ω m² in the ab plane and 8.19 along c, with a harmonic mean of 14.1.", "The mean plasma frequency is 3.21 eV for the majority spin and 1.99 eV for the minority spin, which add in squares. In these sums the two spins have 0.21 and 0.24 states per eV and atom, with root-mean-square velocities of 4.58 and 2.71 × 10⁵ m/s. With one relaxation time, the current's spin polarisation is 44%, in favour of the majority spin."]}, "run_times": {"this_property": ["r²SCAN single point with band energies (6 atoms, 1,600 k-points, bands at 96 k-points, spin-polarised): 28 s on 4 vCPUs (Intel Xeon).", "r²SCAN single point with band energies, 4 runs (6 atoms, 1,600 k-points, spin-polarised): from 6 s (bands at 252 k-points) to 15 s (bands at 320 k-points) on 16 vCPUs, summing to 36 s.", "BoltzTraP2, band interpolation and Boltzmann transport, 3 runs (6 atoms): from 5 s (8 bands, 96 irreducible k-points) to 7 s (9 bands, 592 irreducible k-points) on 4 vCPUs (AMD EPYC), summing to 19 s.", "Together these used 13 vCPU-minutes."]}}